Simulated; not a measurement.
{"formula": "In2Ru2O7", "space_group": "Fd-3m", "property": "band gap and magnetic moments under pressure", "method": {"name": "r²SCAN, from cells of slightly less and more volume with the shape and atoms relaxed, at 0 K", "program": "dft", "known_error": "In our tests of r²SCAN on nine mostly stiff crystals without moments, the gap's dE/d ln V was on average 1.0 eV from the measured one and its dE/dP 7 meV per GPa, though a soft crystal's error per GPa can be many times that, and those tests say nothing of a magnet's slopes."}, "notes": ["The remaining notes are on the crystal's structure and ground state.", "r²SCAN can choose the wrong magnetic order, or give one to a crystal that really has none."], "caution": "Some of these results are doubtful; see the notes after them.", "values": {"gap_slope_with_pressure_meV_per_GPa": -2.9, "gap_slope_with_log_volume_eV": 0.61, "least_direct_gap_slope_with_log_volume_eV": 0.69, "log_moment_slope_with_log_volume": 0.19, "hydrostatic_bulk_modulus_GPa": 210}, "structure": {"origin_choice": 2, "cell": {"a": 9.99}, "sites": [["In", "16c", 0, 0, 0], ["Ru", "16d", 0.5, 0.5, 0.5], ["O", "8a", 0.125, 0.125, 0.125], ["O", "48f", 0.412, 0.125, 0.125]], "relaxed_in": "r²SCAN", "starting_structure": "a calculated one from the Alexandria database"}, "ground_state": {"method": "r²SCAN", "program": "dft", "energy_above_hull_meV_per_atom": 49, "band_gap_eV": 0.24, "magnetic_order": "antiferromagnetic", "kind_of_order_is_decided_in_this_method": false}, "notes_on_the_results": {"notes": ["With 1% less and more volume (steps of 0.01 in ln V), and the shape and atoms relaxed, in the same magnetic order, the pressure changes by +2.15 and −2.05 GPa, which is a bulk modulus of 210 GPa.", "The r²SCAN gap changes by −6 meV when squeezed and by +6 meV when stretched, so dE/d ln V is 0.61 eV and dE/dP is −2.9 meV per GPa.", "The least direct gap changes by −7 meV when squeezed and by +7 meV when stretched, so its dE/d ln V is 0.69 eV and its dE/dP is −3.3 meV per GPa.", "The integral of the spin density's size, which is 0.33 μB per atom, changes by −0.19% when squeezed and by +0.19% when stretched, so d ln m/d ln V is 0.19.", "A slope of under 1 eV in the volume is within the method's error, so even its sign is unsure.", "The remaining notes are on the crystal's structure and ground state.", "The magnetic order is undecided, since the states that were compared may fill their orbitals differently.", "In its magnetic order, a distortion shifts atoms by up to 0.02 Å, which is averaged out in the structure that is given.", "Without a U, the gap in r²SCAN of a compound with moments on an open d shell can be several times too narrow.", "The ground state leaves out spin–orbit coupling, which is strong on Ru, and can change or remove the moments, and with them the order and any gap."]}, "run_times": {"this_property": ["r²SCAN relaxation in a fixed cell, 5 runs (22 atoms, 144 k-points, spin-polarised): from 23 s (2 steps) to 33 s (4 steps) on 16 vCPUs (AMD EPYC), summing to 2.2 min.", "r²SCAN single point with band energies, 3 runs (22 atoms, 144 k-points, spin-polarised): from 23 s (bands at 95 k-points) to 30 s (bands at 99 k-points) on 16 vCPUs (AMD EPYC), summing to 79 s.", "Together these used 57 vCPU-minutes."]}}